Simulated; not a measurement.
{"material": "amorphous Ta₇₈Si₂₂ oxide", "nominal_atomic_percent": {"O": 70.5, "Si": 6.49, "Ta": 23.01}, "how_its_cells_were_made": "The learned potential PET-MAD-S 1.6 cooled 6 melts of about 100 atoms (starting temperature 4100 to 4500 K) at 90 to 98 K/ps, with its pressure corrected to DFT's, to 45% of their starting temperature, and then to 300 K in a few ps. VASP, in r²SCAN+rVV10 without spin, then relaxed each glass's atoms and volume at 0 K. Springs kept the hot anions from pairing. So fast a quench leaves more disorder than a real glass has, and the composition may really crystallise or unmix.", "cell": "Number 6 of 6. One cell's values scatter about the glass's.", "atoms_in_the_cell": {"O": 69, "Si": 7, "Ta": 22}, "structure": {"method": "A learned potential's quench, last relaxed in r²SCAN+rVV10 by our DFT code.", "cubic_cell_side_angstrom": 11.106, "positions_angstrom": {"O": [[3.92, 9.82, 8.88], [11.08, 5.46, 8.86], [2.2, 7.01, 8.58], [6.19, 3.34, 8.05], [3.13, 3.15, 1.43], [2.2, 2.17, 10.11], [8.91, 5.36, 7.65], [3.95, 5.15, 8.77], [8.27, 4.87, 5.22], [2.7, 8.26, 10.96], [2.94, 0.59, 0.92], [9.37, 10.57, 10.22], [5.85, 0.7, 2.03], [2.37, 0.76, 4.29], [0.69, 10.06, 0.15], [10.63, 8.55, 9.41], [0.07, 4.74, 5.77], [4.92, 5.49, 0.85], [5.02, 7.53, 10.44], [8.14, 7.57, 5.37], [9.56, 4.2, 1.35], [8.26, 10.6, 1.53], [2.63, 3.13, 5.01], [4.63, 2.27, 3.54], [0.57, 1.6, 6.57], [6.78, 2.68, 5.25], [5.27, 2.98, 11.02], [4.6, 4.89, 3.37], [7.11, 0.0, 4.01], [4.46, 9.39, 1.22], [8.81, 2.95, 7.42], [5.56, 7.36, 5.22], [4.76, 7.43, 2.79], [4.91, 7.37, 7.77], [0.5, 0.01, 8.9], [7.98, 7.79, 8.16], [2.21, 5.71, 4.22], [7.02, 8.67, 2.98], [8.58, 1.87, 3.07], [4.43, 10.18, 3.88], [1.75, 4.88, 10.9], [2.93, 0.97, 7.89], [5.57, 0.94, 8.61], [9.66, 9.09, 3.35], [2.89, 7.92, 4.7], [2.49, 6.47, 1.66], [4.5, 1.22, 5.86], [9.57, 0.28, 5.16], [3.3, 9.94, 6.35], [10.69, 0.5, 2.86], [0.8, 2.16, 1.19], [9.47, 1.61, 0.62], [6.63, 3.33, 2.25], [8.51, 6.65, 1.75], [7.21, 0.86, 10.6], [1.81, 3.64, 7.94], [0.79, 10.1, 5.1], [2.03, 9.5, 2.64], [10.79, 2.7, 9.23], [8.02, 3.35, 9.96], [10.08, 6.51, 3.98], [11.01, 6.35, 0.93], [0.88, 4.45, 2.42], [3.97, 5.47, 6.13], [11.09, 2.64, 3.94], [6.37, 5.61, 7.08], [10.4, 7.3, 6.95], [6.03, 9.66, 6.87], [9.11, 5.82, 10.31]], "Si": [[3.57, 1.83, 4.68], [2.3, 2.05, 0.59], [8.56, 0.35, 0.18], [1.26, 5.52, 1.24], [10.87, 10.1, 9.91], [9.49, 5.74, 0.81], [4.78, 5.69, 7.5]], "Ta": [[8.98, 10.91, 3.36], [1.24, 4.21, 4.37], [2.61, 9.73, 4.65], [0.25, 0.81, 4.92], [4.5, 0.01, 7.38], [9.66, 7.1, 8.66], [6.36, 2.32, 9.72], [10.29, 2.54, 2.03], [2.4, 9.91, 0.94], [7.36, 3.84, 6.62], [1.91, 5.13, 9.02], [9.73, 5.96, 5.72], [8.55, 7.64, 3.41], [5.68, 10.05, 2.58], [9.49, 3.94, 8.97], [4.07, 6.41, 4.42], [4.86, 3.85, 1.78], [1.32, 1.73, 8.42], [6.61, 7.93, 6.69], [4.15, 7.22, 1.06], [3.7, 8.06, 9.21], [6.64, 1.88, 3.49]]}}, "density": {"method": "The volume that VASP's r²SCAN+rVV10 gave after the learned potential's quench.", "known_error": "It was 4% from the measured density (root mean square) in 45 oxide glasses and dense films.", "g_per_cm3": 6.4}, "thermal_conductivity": {"method": "Calculated by the harmonic theory of Allen and Feldman, in r²SCAN+rVV10 without spin, by our plane-wave PAW DFT code. That relaxed the cell's atoms again at its volume, to 0.003 eV/Å, and found its force constants by perturbation theory, at 500 eV and Γ. They were interpolated to 4×4×4 wavevectors, with the long-ranged forces of the Born charges. A mode's diffusivity sums its couplings to the others by the heat flux, and we gave that sum's delta function a Gaussian's standard deviation of 1.2 meV, which is four spacings of the lower half of the modes. The modes have Bose–Einstein statistics, and the structure is frozen at every temperature. Anharmonicity, the long free paths of sound waves, any electrons' heat and a film's interfaces are left out.", "known_error": "It usually reads low, and it failed its check on films. For about 55 bulk oxide glasses at room temperature, it gave a median 0.8 of the measured value, and 0.65 to 1.1 for eight in ten. About a quarter of those were measured as diffusivities, which we multiplied by our own heat capacities. For 19 oxide and nitride films the median was 0.8 too, but that range was 0.5 to 1.6, and it predicted the changes between one laboratory's films no better than assuming none. In–Zn and In–Ga–Zn oxides read 0.45 to 0.75, and no oxide of Hf or Zr could be checked. Other temperatures are nearly unchecked, and the cold values can be much lower still, as Si₃N₄'s was at 100 K.", "at_300_k_w_per_m_k": 0.634, "along_x_y_and_z_at_300_k_w_per_m_k": [0.623, 0.674, 0.604], "by_temperature_w_per_m_k": {"100 K": 0.334, "150 K": 0.447, "200 K": 0.527, "250 K": 0.588, "300 K": 0.634, "400 K": 0.697, "500 K": 0.735, "600 K": 0.76}}, "dielectric_response": {"method": "Perturbation theory in r²SCAN+rVV10 by our DFT code, on a shifted 2×2×2 mesh, with the ions' part from the harmonic modes at Γ. One soft mode can dominate that part in a cell.", "known_error": "These weren't themselves checked against measurements. In 356 oxide cells both constants were a median 2% above those of a method in VASP, whose static constant erred by about 25% against measured oxides. That one was 1.6 to 1.8 times too high for five of nine films with much La or Zr, and only 0.4 to 0.6 of the four highest measured constants, those of Nb₂O₅, SrTa₂O₆, LaLuO₃ and a bismuth borate.", "electronic_dielectric_constant": 3.79, "static_dielectric_constant": 15.7, "mean_born_charges_e": {"O": -2.33, "Si": 4.0, "Ta": 6.03}}, "run_times": ["r²SCAN+rVV10 relaxation, perturbation theory with a field and Allen–Feldman sums in our DFT code (98 atoms): 476 s on 16 vCPUs (AMD EPYC)."]}